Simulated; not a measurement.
{"formula": "Rb2GeS3", "space_group": "C2/m", "property": "point defect", "of": {"defect": "S on Ge's site"}, "method": {"name": "r²SCAN+rVV10 supercell at one k-point, searched from several starting structures in PBEsol, corrected for its size, and set against HSE06's band edges", "program": "VASP 6.6.1, with our DFT code for the band edges and the permittivity, and pydefect 0.10.1 for the correction"}, "notes": ["Charges from +2 to −2 were calculated, in a supercell of 48 atoms whose images lie 11.8 Å apart. There, at one mean-value k-point, away from Γ, VASP relaxed 19 defect structures with PBEsol, and then, with r²SCAN+rVV10, the best at each charge that the defect held. A relaxation stops, often at its first step in the second functional, once it is predicted to gain under 4 meV more in the first or 8 meV in the second, and that gain is counted. One that runs out of steps may have up to 50 meV left. The size correction (after Kumagai and Oba) uses a static permittivity of 6.2 to 7.6 by axis.", "The remaining notes are on the crystal's structure and ground state.", "The gap in r²SCAN+rVV10 is typically 20 to 30% too narrow, by our tests."], "caution": "Some of these results are doubtful; see the notes after them.", "structure": {"cell": {"a": 13.328, "b": 6.864, "c": 9.581, "beta": 124.89}, "sites": [["Rb", "4i", 0.082, 0, 0.3626], ["Rb", "4i", 0.3059, 0, 0.1844], ["Ge", "4i", 0.3804, 0, 0.8144], ["S", "4g", 0, 0.2552, 0], ["S", "4i", 0.2035, 0, 0.7739], ["S", "4i", 0.3873, 0, 0.5949]], "relaxed_in": "r²SCAN+rVV10", "starting_structure": "a measured one from the Crystallography Open Database"}, "values": {"host_band_gap_eV": 3.39, "stable_charges": [2, 1, 0, -1, -2], "transition_levels": [{"charges": "+2/+1", "above_valence_band_eV": 0.07, "below_conduction_band_eV": 3.32}, {"charges": "+1/0", "above_valence_band_eV": 0.5, "below_conduction_band_eV": 2.89}, {"charges": "0/-1", "above_valence_band_eV": 2.15, "below_conduction_band_eV": 1.24}, {"charges": "-1/-2", "above_valence_band_eV": 2.62, "below_conduction_band_eV": 0.77}], "formation_energy_with_fermi_level_at_valence_band_top_eV": {"+2": 0.23, "+1": 0.3, "0": 0.81, "-1": 2.96, "-2": 5.58}, "formation_energy_with_fermi_level_in_mid_gap_eV": 0.81, "growth_for_these_energies": {"favours_the_defect": "most", "chemical_potentials_from_elements_at_0_K_eV": {"S": -0.15, "Ge": -1.87}, "in_equilibrium_with": ["solid Rb₂S₅ from the Materials Project", "solid Rb₂S₃ from the Materials Project"]}, "opposite_growth": {"chemical_potentials_from_elements_at_0_K_eV": {"S": -1.01, "Ge": 0.0}, "in_equilibrium_with": ["elemental Ge", "solid Rb₃GeS₃ (structure by analogy)"], "adds_to_formation_energy_eV": 2.73}, "unpaired_electrons": {"+2": 0, "+1": 1, "0": 0, "-1": 1, "-2": 0}, "capture_of_a_carrier": {"charge_before": -1, "captures": "hole", "zero_phonon_line_eV": 2.15, "relaxation_energy_eV": 1.07, "mean_phonon_energy_meV": 18, "huang_rhys_factor": 59.1, "classical_barrier_to_nonradiative_capture_eV": 0.28, "emission_peak_if_radiative_eV": 1.09, "emission_width_at_300_K_eV": 0.56}}, "ground_state": {"method": "r²SCAN+rVV10", "program": "our DFT code", "energy_above_hull_meV_per_atom": 0, "magnetic_order": "none"}, "notes_on_the_results": {"notes": ["Aligned by the mean electrostatic potential, HSE06's valence-band top lies 0.43 eV below r²SCAN+rVV10's, and its conduction-band bottom 0.33 eV above r²SCAN+rVV10's, whose gap is 2.64 eV with the supercell's settings. Unless it is said below, a deep level stays put while those edges move, so its depth changes by that edge's shift.", "At a charge of +2, it has 4 S at 1.95 to 2.07 Å, where Ge had 4 S at 2.16 to 2.30 Å. At a charge of +1, with one unpaired electron and 63% of the atoms' spin on two S, it has 3 S at 1.98 to 2.07 Å, where Ge had 4 S at 2.16 to 2.30 Å (of which 1 S is now 2.71 Å away). At a charge of 0, it has 3 S at 2.03 to 2.11 Å, where Ge had 4 S at 2.16 to 2.30 Å (of which 1 S is now 3.11 Å away), and lies 0.3 Å off the site, and one S atom has moved 0.7 Å away from the defect's site. At a charge of −1, with one unpaired electron and 61% of the atoms' spin on two S, it has 2 S at 2.03 Å, where Ge had 4 S at 2.16 to 2.30 Å (of which 2 S are now 3.01 to 3.07 Å away), and lies 0.6 Å off the site. At a charge of −2, it has 2 S at 2.09 Å, where Ge had 4 S at 2.16 to 2.30 Å (of which 2 S are now 3.10 to 3.55 Å away), and lies 0.9 Å off the site.", "At a charge of −1 the defect can capture a hole from the valence-band top, which frees 2.15 eV. The atoms then move, by 10.5 amu^½ Å in mass-weighted distance, and give 1.07 eV to phonons, so the emission peaks at 1.09 eV. Of that relaxation, 0.25 eV is the correction for the cell's size, mostly for the ions' polarisation beyond it. The motion and its forces are only those within the cell. By the forces that set off that motion, the phonons' mean energy is 18 meV, and so the Huang–Rhys factor is 59. That makes the band 0.33 eV wide at half its height in the cold, and 0.56 eV at 300 K. The two states' parabolas cross 0.28 eV up, which is the classical barrier to capture without light. Any error in HSE06's gap passes into these energies. Stiff modes rule the phonons' mean energy, so the Huang–Rhys factor is a lower bound. The hole is taken from its band's edge, though by this method it first traps itself in this crystal, by 0.33 eV, which would lower the zero-phonon line by as much. In our tests in GaN, this method's emission peaks were 0.15 to 0.9 eV too low.", "That near the valence-band top, and at so high a charge, (+2/+1) may not lie in the gap at all, given the error of the correction for the cell's size.", "With the Fermi level less than 0.60 eV below the conduction-band bottom its energy is below zero, so it would form until it had pushed the Fermi level back.", "The level (+2/+1) lies inside r²SCAN's own valence band, and would leave the gap if it moved with that edge to HSE06's. By this method, the last hole at a charge of +2 is bound hardly more deeply, if at all, than one that traps itself in the perfect crystal, which gains 0.33 eV with its self-interaction avoided. So it may belong or pass to the host, and that charge may not be stable. Only the nearest neighbours are listed, so longer bonds may be left out. HSE06 often makes so wide a gap too narrow, by a few tenths of an eV or, in the widest, by over 2 eV, so levels may lie further from one edge or both than is given, and one just inside the true gap may be missed. The edges' error also passes into the formation energies of charged states, and of those with a shallow or localised carrier.", "The remaining notes are on the crystal's structure and ground state.", "Learned potentials relaxed some other structures of this formula and put them higher, and DFT didn't calculate them, so one may still be lower."], "on_the_method": {"known_error": "This sort of defect wasn't checked systematically, but donors' levels deeper than 0.1 eV were 0.4 eV from measured ones on average, and anion vacancies' 0.6 eV; formation energies were 0.5 eV off for Schottky and Frenkel pairs, nearly all in halides, and a like calculation of neutral oxygen vacancies was 0.8 eV off."}}, "run_times": {"this_property": ["Our DFT code, r²SCAN single point, 2 runs (12 atoms): 7 s (30 k-points) and 13 s (108 k-points) on 4 vCPUs (AMD EPYC).", "Our DFT code, r²SCAN single point with band energies (12 atoms, 30 k-points, bands at 69 k-points): 7 s on 16 vCPUs (AMD EPYC).", "Our DFT code, r²SCAN single point with band energies (12 atoms, 30 k-points, bands at 11 k-points): 9 s on 4 vCPUs (AMD EPYC).", "Our DFT code, HSE06 single point with band energies (12 atoms, 30 k-points, bands at 2 k-points): 1.7 min on 16 vCPUs (Intel Xeon).", "Our DFT code, r²SCAN single point with band energies (12 atoms, 60 k-points, bands at 4 k-points): 12 s on 4 vCPUs (Intel Xeon).", "Our DFT code, r²SCAN DFPT Γ-point phonons, permittivity and Born charges with their ground state (12 atoms, 45 k-points, further k-points of its own for the field's response): 37 s on 16 vCPUs (Intel Xeon).", "pydefect, finite-size charge corrections, 19 runs: 2 to 3 s each on 4 vCPUs, summing to 39 s.", "Its runs, timed or not, include those on the perfect crystal, and any on an element, but not those behind its hull of competing phases."]}}